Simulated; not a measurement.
{"formula": "LiHgNpO5", "space_group": "C2/c", "property": "electric field gradients and quadrupole couplings", "method": {"name": "r²SCAN", "program": "dft", "known_error": "These runs use's own PAW data, which differ from the ground state's."}, "notes": ["The gradients are for atoms at rest. Vzz is the tensor's principal value of largest size. A coupling is the size of eQVzz/h, for the isotope's tabulated quadrupole moment Q (Stone, IAEA, INDC(NDS)-0833, 2021). A site's number counts its element's sites in the structure's order.", "Spin–orbit coupling is left out, which can move the gradients at and beside Hg and Np. In our tests it moved some heavy elements' by next to nothing, and Bi's in Bi₂Se₃ by over half.", "We haven't compared a gradient at Hg with measurement, so the known error doesn't cover it.", "The remaining notes are on the crystal's structure and ground state.", "Where empty 5f levels set the gap, that in r²SCAN can be far narrower than a hybrid functional's, and we haven't tested it against measurement.", "With spin–orbit coupling a gap in r²SCAN is usually too narrow, so it needn't be nearer the real one than the gap without."], "structure": {"cell": {"a": 6.449, "b": 10.279, "c": 7.726, "beta": 112}, "sites": [["Li", "4e", 0, 0.0372, 0.25], ["Hg", "4e", 0, 0.4315, 0.25], ["Np", "4c", 0.25, 0.25, 0], ["O", "4e", 0, 0.6835, 0.25], ["O", "8f", 0.0416, 0.1669, 0.0672], ["O", "8f", 0.2312, 0.4285, 0.1346]], "relaxed_in": "r²SCAN", "starting_structure": "a calculated one from the Alexandria database"}, "values": {"sites": {"Li": {"Vzz_1e21_V_per_m2": 0.104, "asymmetry": 0.62, "isotope": "7Li", "quadrupole_coupling_size_MHz": 0.1, "highest_NQR_line_MHz": 0.053}, "Hg": {"Vzz_1e21_V_per_m2": -60.4, "asymmetry": 0.29, "Vzz_axis": "towards a neighbouring O", "isotope": "201Hg", "quadrupole_coupling_size_MHz": 565, "highest_NQR_line_MHz": 287}, "Np": {"Vzz_1e21_V_per_m2": 109, "asymmetry": 0.13}, "O1": {"Vzz_1e21_V_per_m2": 3.25, "asymmetry": 0.75, "isotope": "17O", "quadrupole_coupling_size_MHz": 2.01, "highest_NQR_line_MHz": 0.555}, "O2": {"Vzz_1e21_V_per_m2": 3.4, "asymmetry": 0.15, "isotope": "17O", "quadrupole_coupling_size_MHz": 2.11, "highest_NQR_line_MHz": 0.629}, "O3": {"Vzz_1e21_V_per_m2": 8.95, "asymmetry": 0.28, "isotope": "17O", "quadrupole_coupling_size_MHz": 5.54, "highest_NQR_line_MHz": 1.64}}}, "ground_state": {"method": "r²SCAN", "program": "dft", "energy_above_hull_meV_per_atom": 34, "magnetic_order": "none"}, "run_times": {"this_property": ["r²SCAN single point with electric field gradients (16 atoms, 180 k-points): 23 s on 4 vCPUs (Intel Xeon)."]}}